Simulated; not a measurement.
{"material": "PtSSe (S–Pt–Se from the bottom) on ZrS₂, antiparallel", "series": ["One layer on ZrS₂, antiparallel, on a common lattice: the upper layer changes", "PtSSe (S–Pt–Se from the bottom) on one layer, antiparallel, on a common lattice: the lower layer changes"], "method": "Plane-wave PAW DFT in VASP, with static nuclei and a dipole correction, for a free-standing stack. It's relaxed in r²SCAN+rVV10 at 400 eV and 12×12 k-points, and again in each of rev-vdW-DF2, optB86b-vdW and LDA, on that method's own lattice. The layers are strained to one lattice, at which their tensions cancel, so there is no moiré. HSE06-D3(BJ) gives single points on the r²SCAN+rVV10 structures, at 350 eV and 9×9 k-points. Levels are generalised Kohn–Sham ones, on the mesh and the lines of symmetry, or for HSE06 on its mesh and at the main method's edges and valleys. Spin–orbit coupling is left out unless it's named, and starts with spin were tried in r²SCAN+rVV10. Each layer's type of structure is assumed, and it may never have been made in that form. The whole upper layer is shifted along the cell's long diagonal, and at each shift only its mean place in the plane is held. Each stacking keeps its symmetry, which in the hollows is threefold. Barriers and stresses are read from a Fourier series through those energies and slopes. Real bilayers switch by moving their walls, so the barrier gives no coercive field. The FFT grids are set by hand, so that compared runs share them, and VASP warns wherever one is under its accurate size.", "definitions": "In the eclipsed stacking the facing anions lie over each other, and the hollow ones are a third and two thirds of the cell's long diagonal from it. A stacking's letters are its planes' sites from the bottom, with capitals for the anions and a space between layers. Two layers are parallel if the sites run the same way from the first plane of each to its second. The binding energy is against the layers alone on the same lattice, per area of one interface, and a spacing is between the facing planes of atoms. The potential's step is the electrostatic potential in the vacuum above less that below, and so is positive where the dipole points up. An electron's vacuum level is that much higher below than above. The polarisation is the dipole per area, which is ε₀ times the step. The moved electrons are those that cross the middle of a gap as the layers are put together.", "known_errors": ["Against measurements, r²SCAN+rVV10's mean absolute error, as a share of their mean, is 16% for the steps of BN's and four dichalcogenides' parallel stacks of 2 to 6 layers (chiefly Wang et al., arXiv:2108.07659, and Cao et al., arXiv:2407.20303; 14 values, mostly too low; 18% in changes between like cases, with 13 of 16 the right way; mark met); 2.8% for a BN bilayer's steps up to 1.7 GPa (arXiv:2609.30491; 5 values, mostly too high; 13% in changes between like cases, with 10 of 10 the right way; mark met); 6% for the splittings at K between the layers of WSe₂ (2 values; 36% in changes between like cases, with 1 of 1 the right way; mark met); 7% for bilayers' shear modes (10 values, mostly too low; 29% in changes between like cases, with 4 of 4 the right way; mark met); 6% for their breathing modes (7 values, mostly too low; 48% in changes between like cases, with 5 of 5 the right way; mark met); 51% for a shear wall's width in WS₂ (Weston et al., arXiv:1911.12664, who don't define it; 1 value, too high; mark missed); 0.3% for hexagonal layers' lattice constants, against their bulk crystals' (11 values, mostly too high; 2.2% in changes between like cases, with 53 of 53 the right way; mark met); 1.6% for the distances between layers' middles, against their bulk crystals' (13 values, mostly too high; 3.4% in changes between like cases, with 67 of 67 the right way; mark met). The marks are our own, and were set beforehand.", "Barriers and binding energies weren't checked against measurements. In an early sample of these bilayers, the bridge's energy differs from the RPA's by 6% (40 cases, and 30% at worst) in r²SCAN+rVV10, and by 77% (40 cases, mostly above, and 124% at worst) in HSE06-D3(BJ). Neither the RPA nor HSE06-D3(BJ) has its own spacings, on which that energy depends steeply.", "The LDA has no long-range dispersion. Its binding energies in an early sample of bilayers differ from r²SCAN+rVV10's by 34% (144 cases, mostly below, and 50% at worst).", "In an early sample, Quantum ESPRESSO differs from VASP by 7% (47 cases, mostly below, and at worst −9.9 against +1.9 mV) in the step, and 11% (56 cases, mostly below, and 18% at worst) in the bridge's energy. Each such percentage is the sum of the differences' sizes over the sum of the values'. A later case can differ by more than the sample's worst.", "A Janus layer's own step differs between the codes through Quantum ESPRESSO's potentials, which were made for PBE. In one MoSSe layer its step is 11% under VASP's with PseudoDojo's and 5% over with SG15's, while harder potentials move VASP's by under 2%.", "Band edges and gaps weren't checked against measurements. These methods' gaps, HSE06's included, are usually under a free layer's quasiparticle gap."], "layers_from_the_bottom": [{"layer": "ZrS₂", "structure": "octahedral (T)", "r²SCAN+rVV10": {"own_lattice_constant_A": 3.677, "strain_percent": -1.01, "size_of_its_own_step_V": 0.0}}, {"layer": "PtSSe (S–Pt–Se from the bottom)", "structure": "octahedral (T)", "r²SCAN+rVV10": {"own_lattice_constant_A": 3.607, "strain_percent": 0.92, "size_of_its_own_step_V": 0.736}}], "symmetry": "The two hollow stackings aren't related by symmetry, so they can differ in energy, and their dipoles needn't be opposite.", "lattice_constant_A": {"r²SCAN+rVV10": 3.64, "rev-vdW-DF2": 3.643, "optB86b-vdW": 3.639, "LDA": 3.601}, "binding_energy_in_the_lower_hollow_meV_per_A2": {"r²SCAN+rVV10": 18.05, "LDA": 12.64}, "stackings": {"first hollow": {"sites": "AbC AcB", "spacing_A": {"r²SCAN+rVV10": 2.984, "rev-vdW-DF2": 2.907, "optB86b-vdW": 2.915, "LDA": 2.776}, "potential's_step_mV": {"r²SCAN+rVV10": 684.4, "rev-vdW-DF2": 658.5, "optB86b-vdW": 671.3, "LDA": 631.7, "HSE06-D3(BJ)": 721.0}, "upward_force_left_on_the_upper_layer_eV_per_A_per_cell": {"HSE06-D3(BJ)": -0.117}, "electrons_moved_up_1e12_per_cm2": {"r²SCAN+rVV10": [1.22]}, "shear_mode_of_rigid_layers_per_cm": {"r²SCAN+rVV10": 17.6, "rev-vdW-DF2": 17.5, "optB86b-vdW": 17.4, "LDA": 18.2}, "breathing_mode_of_rigid_layers_per_cm": {"r²SCAN+rVV10": 35.0, "rev-vdW-DF2": 35.9, "optB86b-vdW": 35.5, "LDA": 38.7}, "gap_eV": {"r²SCAN+rVV10": 1.042, "rev-vdW-DF2": 0.724, "rev-vdW-DF2 with spin–orbit coupling": 0.652, "optB86b-vdW": 0.731, "LDA": 0.569, "HSE06": 1.539}, "valence_and_conduction_edges_against_the_vacuum_above_eV": {"r²SCAN+rVV10": [-5.706, -4.664], "rev-vdW-DF2": [-5.588, -4.864], "rev-vdW-DF2 with spin–orbit coupling": [-5.511, -4.858], "optB86b-vdW": [-5.546, -4.815], "LDA": [-5.519, -4.95], "HSE06": [-5.978, -4.439]}, "their_places": {"r²SCAN+rVV10": ["0.25 of the way from Γ to K, with 18% and 82% on the layers from the bottom", "M, with 99% and 1% on the layers from the bottom"], "rev-vdW-DF2 with spin–orbit coupling": ["0.28 of the way from Γ to K, with 18% and 82% on the layers from the bottom", "M, with 99% and 1% on the layers from the bottom"], "HSE06": ["0.24 of the way from Γ to K, with 20% and 80% on the layers from the bottom", "M, with 99% and 1% on the layers from the bottom"]}}, "second hollow": {"sites": "AbC BaC", "energy_over_the_first_hollow_meV_per_cell": {"r²SCAN+rVV10": 9.71, "optB86b-vdW": 8.08, "LDA": 12.93, "HSE06-D3(BJ)": 6.51}, "spacing_A": {"r²SCAN+rVV10": 2.998, "rev-vdW-DF2": 2.903, "optB86b-vdW": 2.915, "LDA": 2.761}, "potential's_step_mV": {"r²SCAN+rVV10": 567.8, "rev-vdW-DF2": 514.8, "optB86b-vdW": 531.9, "LDA": 442.1, "HSE06-D3(BJ)": 621.5}, "upward_force_left_on_the_upper_layer_eV_per_A_per_cell": {"HSE06-D3(BJ)": -0.117}, "electrons_moved_up_1e12_per_cm2": {"r²SCAN+rVV10": [4.66]}, "shear_mode_of_rigid_layers_per_cm": {"r²SCAN+rVV10": 16.0, "rev-vdW-DF2": 16.5, "optB86b-vdW": 16.3, "LDA": 16.8}, "breathing_mode_of_rigid_layers_per_cm": {"r²SCAN+rVV10": 32.1, "rev-vdW-DF2": 32.7, "optB86b-vdW": 32.5, "LDA": 33.4}, "gap_eV": {"r²SCAN+rVV10": 0.938, "rev-vdW-DF2": 0.592, "rev-vdW-DF2 with spin–orbit coupling": 0.513, "optB86b-vdW": 0.603, "LDA": 0.392, "HSE06": 1.452}, "valence_and_conduction_edges_against_the_vacuum_above_eV": {"r²SCAN+rVV10": [-5.719, -4.781], "rev-vdW-DF2": [-5.598, -5.006], "rev-vdW-DF2 with spin–orbit coupling": [-5.513, -5.0], "optB86b-vdW": [-5.556, -4.953], "LDA": [-5.53, -5.137], "HSE06": [-5.991, -4.539]}, "their_places": {"r²SCAN+rVV10": ["0.25 of the way from Γ to K, with 17% and 83% on the layers from the bottom", "M, with 99% and 1% on the layers from the bottom"], "rev-vdW-DF2 with spin–orbit coupling": ["0.28 of the way from Γ to K, with 16% and 84% on the layers from the bottom", "M, with 99% and 1% on the layers from the bottom"], "HSE06": ["0.25 of the way from Γ to K, with 18% and 82% on the layers from the bottom", "M, with 99% and 1% on the layers from the bottom"]}}, "bridge": {"sites": "midway between the hollows", "energy_over_the_first_hollow_meV_per_cell": {"r²SCAN+rVV10": 20.36, "LDA": 22.03, "HSE06-D3(BJ)": 28.76}, "spacing_A": {"r²SCAN+rVV10": 3.097, "LDA": 2.878}, "potential's_step_mV": {"r²SCAN+rVV10": 675.8, "LDA": 618.3, "HSE06-D3(BJ)": 713.6}, "upward_force_left_on_the_upper_layer_eV_per_A_per_cell": {"HSE06-D3(BJ)": -0.113}}, "eclipsed": {"sites": "AbC CbA", "energy_over_the_first_hollow_meV_per_cell": {"r²SCAN+rVV10": 81.24, "optB86b-vdW": 81.14, "LDA": 73.71, "HSE06-D3(BJ)": 128.33}, "spacing_A": {"r²SCAN+rVV10": 3.595, "rev-vdW-DF2": 3.487, "optB86b-vdW": 3.49, "LDA": 3.388}, "potential's_step_mV": {"r²SCAN+rVV10": 855.0, "rev-vdW-DF2": 878.0, "optB86b-vdW": 884.0, "LDA": 926.9, "HSE06-D3(BJ)": 867.3}, "upward_force_left_on_the_upper_layer_eV_per_A_per_cell": {"HSE06-D3(BJ)": -0.095}}}, "sliding_between_the_hollows": {"change_in_the_step_from_the_first_to_the_second_mV": {"r²SCAN+rVV10": -116.6, "rev-vdW-DF2": -143.8, "optB86b-vdW": -139.4, "LDA": -189.6, "HSE06-D3(BJ)": -99.4}, "half_the_change_in_polarisation_pC_per_m": {"r²SCAN+rVV10": 0.516, "rev-vdW-DF2": 0.637, "optB86b-vdW": 0.617, "LDA": 0.839, "HSE06-D3(BJ)": 0.44}, "methods_agree_on_that_change's_sign": "yes", "methods_agree_on_the_lower_hollow": "yes", "barrier_from_the_lower_hollow_meV_per_cell": {"r²SCAN+rVV10": 20.82, "LDA": 23.03}, "barrier_from_the_lower_hollow_meV_per_A2": {"r²SCAN+rVV10": 1.815, "LDA": 2.05}, "barrier_from_the_higher_hollow_meV_per_cell": {"r²SCAN+rVV10": 11.11, "LDA": 10.1}, "largest_shear_stress_out_of_the_lower_hollow_MPa": {"r²SCAN+rVV10": 391.0, "optB86b-vdW": 378.0, "LDA": 421.0}}, "r²SCAN+rVV10_along_the_long_diagonal": {"shift_from_the_eclipsed_stacking_A": [0.0, 1.051, 2.101, 2.627, 3.152, 3.677, 4.203, 5.253], "energy_meV_per_cell": [81.24, 51.42, 0.0, 10.34, 20.36, 17.09, 9.71, 53.65], "spacing_A": [3.595, 3.325, 2.984, 3.04, 3.097, 3.059, 2.998, 3.337], "potential's_step_mV": [855.0, 796.0, 684.4, 692.6, 675.8, 616.7, 567.8, 771.9]}, "r²SCAN+rVV10_structure_in_the_first_hollow": {"cell_A": [[3.152, -1.8198, 0.0], [3.152, 1.8198, 0.0], [0.0, 0.0, 23.0]], "fractional_positions": {"S": "0.0000 0.0000 0.3164; 0.6667 0.6667 0.4434; 0.0000 0.0000 0.5731", "Zr": "0.3333 0.3333 0.3798", "Pt": "0.6667 0.6667 0.6256", "Se": "0.3333 0.3333 0.6836"}}, "run_times": ["r²SCAN+rVV10 relaxation in VASP, 15 runs (3 to 6 atoms): 56 to 621 s each on 8 vCPUs (AMD EPYC, Intel Xeon).", "r²SCAN+rVV10 relaxation in VASP, 6 runs (6 atoms): 309 to 558 s each on 16 vCPUs (AMD EPYC, Intel Xeon).", "r²SCAN+rVV10 single point and bands in VASP, 2 runs (6 atoms): 149 to 161 s each on 16 vCPUs (Intel Xeon).", "r²SCAN+rVV10 single points in VASP, 2 runs (6 atoms): 389 to 1,064 s each on 8 vCPUs (AMD EPYC, Intel Xeon).", "rev-vdW-DF2 relaxation in VASP, 18 runs (3 to 6 atoms): 25 to 518 s each on 8 vCPUs (AMD EPYC, Intel Xeon).", "rev-vdW-DF2 single point and bands in VASP, 2 runs (6 atoms): 78 to 171 s each on 8 vCPUs (AMD EPYC).", "rev-vdW-DF2 single point and bands with spin–orbit coupling in VASP, 2 runs (6 atoms): 256 to 738 s each on 16 vCPUs (AMD EPYC).", "rev-vdW-DF2 single points in VASP, 2 runs (6 atoms): 390 to 450 s each on 8 vCPUs (AMD EPYC).", "optB86b-vdW relaxation in VASP, 18 runs (3 to 6 atoms): 36 to 638 s each on 8 vCPUs (AMD EPYC, Intel Xeon).", "optB86b-vdW single point and bands in VASP, 2 runs (6 atoms): 72 to 117 s each on 8 vCPUs (AMD EPYC).", "optB86b-vdW single points in VASP, 2 runs (6 atoms): 181 to 266 s each on 8 vCPUs (AMD EPYC).", "LDA relaxation in VASP, 18 runs (3 to 6 atoms): 21 to 625 s each on 8 vCPUs (AMD EPYC, Intel Xeon).", "LDA single point and bands in VASP, 2 runs (6 atoms): 111 to 116 s each on 8 vCPUs (AMD EPYC).", "LDA single points in VASP, 2 runs (6 atoms): 226 to 261 s each on 8 vCPUs (AMD EPYC).", "HSE06-D3(BJ) single point in VASP, 4 runs (6 atoms): 796 to 4,707 s each on 32 vCPUs (AMD EPYC, Intel Xeon).", "r²SCAN+rVV10 single points with spin in VASP, 2 runs (6 atoms): 415 to 1,015 s each on 8 vCPUs (AMD EPYC).", "r²SCAN+rVV10 single points of the layers, together and alone, in VASP, 2 runs (6 atoms): 215 to 316 s each on 8 vCPUs (AMD EPYC)."]}